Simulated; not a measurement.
{"formula": "EuAu2Cl8", "space_group": "I422", "property": "electric field gradients and quadrupole couplings", "method": {"name": "r²SCAN+rVV10", "program": "dft", "known_error": "These runs use the DFT code's usual PAW data, as the ground state did."}, "notes": ["The gradients are for atoms at rest. Vzz is the tensor's principal value of largest size. A coupling is the size of eQVzz/h, for the isotope's tabulated quadrupole moment Q (Stone, IAEA, INDC(NDS)-0833, 2021).", "Spin–orbit coupling is left out, which can move the gradients at and beside Eu and Au. In our tests it moved some heavy elements' by next to nothing, and Bi's in Bi₂Se₃ by over half.", "The gradients are those of the magnetic state, whose order, uneven filling of the orbitals or slight distortion can give a site a gradient or an asymmetry that the structure's symmetry forbids. Where it makes a site's atoms differ, the largest is given. An NQR line leaves out the hyperfine field of that order, which would split it.", "The remaining notes are on the crystal's structure and ground state.", "r²SCAN can make the volume of a compound of divalent Eu 5% too small."], "caution": "Some of these results are doubtful; see the notes after them.", "values": {"sites": {"Eu": {"Vzz_1e21_V_per_m2": null}, "Au": {"Vzz_1e21_V_per_m2": -0.92, "asymmetry": 0.68, "Vzz_axis": "at right angles to c", "isotope": "197Au", "quadrupole_coupling_size_MHz": 12.1, "highest_NQR_line_MHz": 6.51}, "Cl": {"Vzz_1e21_V_per_m2": 26.1, "asymmetry": 0.24, "isotope": "35Cl", "quadrupole_coupling_size_MHz": 51.5, "highest_NQR_line_MHz": 26.0}}}, "structure": {"cell": {"a": 6.795, "c": 12.183}, "sites": [["Eu", "2a", 0, 0, 0], ["Au", "4d", 0, 0.5, 0.25], ["Cl", "16k", 0.1763, 0.3286, 0.8828]], "relaxed_in": "r²SCAN+rVV10", "starting_structure": "a guess, made by putting other elements into another crystal's structure, and relaxing or resizing it with learned potentials"}, "ground_state": {"method": "r²SCAN+rVV10", "program": "dft", "energy_above_hull_meV_per_atom": 5, "magnetic_order": "antiferromagnetic"}, "notes_on_the_results": {"notes": ["In 10²¹ V/m², Vzz comes out as +10.7 (asymmetry 0.00) at Eu. That isn't given as a value, since it changes much with the k-points.", "At Au, a coarser mesh of k-points changes the gradient by 18%.", "By Löwdin's projections in the DFT code, Au's d orbitals hold 9.28 electrons, and dxy + dx²−y² − (dxz + dyz)/2 − dz² is +0.29, with z along the axis of Vzz. These counts move charge from anions to cations, so they compare only between sites with like neighbours, and to about 0.03 electron. A positive imbalance makes Vzz more positive, but uneven p orbitals, which aren't counted, often outweigh it.", "The gradient at Au is less sure than the known error says. Those of linear gold(I) were 11 to 38% too small, and those of square-planar gold(III) up to 1.9 mm/s off, most of all where the measured one is near zero.", "At Cl, a coarser mesh of k-points may change the gradient by up to a quarter, or by 0.04 × 10²¹ V/m² where it is small.", "The remaining notes are on the crystal's structure and ground state.", "r²SCAN puts europium's filled 4f states too high, which often closes a gap. In that functional the crystal's electrons nearly fill whole bands, so the real one may well be a semiconductor.", "r²SCAN+rVV10 can choose the wrong magnetic order in a metal."]}, "run_times": {"this_property": ["r²SCAN+rVV10 single point with electric field gradients (22 atoms, 384 k-points, spin-polarised): 3.1 min on 16 vCPUs (Intel Xeon).", "r²SCAN+rVV10 single point with electric field gradients on a coarser k-mesh as a check (22 atoms, 150 k-points, spin-polarised): 3.5 min on 4 vCPUs (Intel Xeon).", "r²SCAN+rVV10 single point (22 atoms, 150 k-points, spin-polarised): 80 s on 16 vCPUs (Intel Xeon).", "Together these used 86 vCPU-minutes."]}}